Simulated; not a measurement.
{"formula": "NiW3(PO4)6", "space_group": "P1", "property": "refractive index and optical absorption", "method": {"name": "r²SCAN+U by independent particles, moved to HSE06's gap, without excitons, local fields, phonons or spin–orbit coupling", "program": "dft", "known_error": "We have no test on magnets, and in our tests on 54 other crystals with direct gaps over 1.2 eV, it missed the refractive index measured below the gap by 3% on average."}, "notes": ["Those differ slightly, which adds to the error of any difference between the runs, and can by itself fail a check.", "In a magnet one shift for all transitions is crude, and those within an ion's own shell, which colour many such crystals, are missing. If p, d or f levels of W form a band edge, spin–orbit coupling mixes them, which can brighten a weak or forbidden transition, though not one that parity forbids.", "Spin–orbit coupling, which is left out, may change the gap and this spectrum.", "The onsets share the error of HSE06's gap. In our tests on 44 magnetic insulators of 3d metals, HSE06 missed the measured gap, mostly an edge of absorption, by 0.7 eV on average, and was usually too wide.", "Coordinates of k are in the reciprocal axes of the conventional cell.", "The remaining notes are on the crystal's structure and ground state.", "The gap in r²SCAN+U may be too narrow, but a U on Mo or W can also open a gap in a crystal that is really a metal.", "The magnetic orders were compared without spin–orbit coupling, which is strong on W, and can change which is lowest.", "r²SCAN+U can choose the wrong magnetic order, or give one to a crystal that really has none.", "With a U, an order of the d orbitals can distort a crystal far more than it really does."], "caution": "Some of these results are doubtful; see the notes after them.", "structure": {"cell": {"a": 8.525, "b": 8.54, "c": 8.804, "alpha": 90.23, "beta": 118.53, "gamma": 119.93}, "sites": [["Ni", "1a", 0, 0, 0], ["W", "1a", 0.0025, 0.5053, 0.4963], ["W", "1a", 0.4221, 0.7126, 0.1411], ["W", "1a", 0.4276, 0.2123, 0.6481], ["P", "1a", 0.2086, 0.3844, 0.3141], ["P", "1a", 0.2123, 0.3237, 0.8211], ["P", "1a", 0.4906, 0.1113, 0.311], ["P", "1a", 0.4957, 0.8892, 0.8198], ["P", "1a", 0.9284, 0.8236, 0.3158], ["P", "1a", 0.9356, 0.6071, 0.8288], ["O", "1a", 0.0416, 0.2105, 0.1546], ["O", "1a", 0.0464, 0.1642, 0.8378], ["O", "1a", 0.0938, 0.4595, 0.3538], ["O", "1a", 0.1016, 0.5891, 0.9924], ["O", "1a", 0.1198, 0.3749, 0.6494], ["O", "1a", 0.1376, 0.989, 0.5017], ["O", "1a", 0.2818, 0.7511, 0.6348], ["O", "1a", 0.326, 0.1236, 0.1552], ["O", "1a", 0.3353, 0.3474, 0.4927], ["O", "1a", 0.3651, 0.281, 0.8062], ["O", "1a", 0.3735, 0.5112, 0.9881], ["O", "1a", 0.3869, 0.5544, 0.3025], ["O", "1a", 0.4496, 0.8606, 0.9699], ["O", "1a", 0.4559, 0.9115, 0.2783], ["O", "1a", 0.492, 0.1414, 0.488], ["O", "1a", 0.5277, 0.0861, 0.8005], ["O", "1a", 0.6751, 0.8813, 0.8463], ["O", "1a", 0.7102, 0.4386, 0.7875], ["O", "1a", 0.7192, 0.2543, 0.3582], ["O", "1a", 0.7412, 0.8335, 0.2858], ["O", "1a", 0.8787, 0.6311, 0.3488], ["O", "1a", 0.9277, 0.5435, 0.6581], ["O", "1a", 0.9626, 0.7913, 0.8459], ["O", "1a", 0.969, 0.8418, 0.1692]], "relaxed_in": "r²SCAN+U (U = 2.4 eV on Ni and 3 eV on W)", "starting_structure": "a calculated one from the Materials Project"}, "values": {"refractive_index_at_long_wavelengths": 1.96, "electronic_permittivity": 3.84, "refractive_index_at_589_nm": 2.0, "refractive_index_at_589_nm_by_polarisation": {"at 60° from b": 1.95, "at 45° from c": 1.98, "at 34° from a": 2.05}, "birefringence_at_long_wavelengths": 0.062, "birefringence_at_589_nm": 0.101, "abbe_number": null, "onset_of_direct_absorption_at_1_per_μm_eV": 1.27, "onset_above_band_gap_eV": 0.07, "onset_of_direct_absorption_at_10_per_μm_eV": 3.12, "direct_absorption_at_589_nm_per_μm": 0.68, "efficiency_of_an_ideal_solar_cell_0.5_μm_thick_by_direct_absorption_percent": 21.6}, "ground_state": {"method": "r²SCAN+U", "program": "dft", "energy_above_hull_meV_per_atom": 20, "magnetic_order": "ferrimagnetic", "kind_of_order_is_decided_in_this_method": false}, "notes_on_the_results": {"notes": ["Every transition is moved down by 0.03 eV, which makes the least direct gap 1.24 eV, as in HSE06. The band gap in HSE06 is 1.20 eV, and without phonons nothing is absorbed between the two.", "The transition across r²SCAN+U's least direct gap, at the zone-boundary point k = (0.5, 0, 0), is weak: its Kane energy 2|p|²/m is 0.03 eV, as a mean over polarisations. The first transition at that point whose mean Kane energy is 1 eV or more lies 2.88 eV higher.", "The polarisations' onsets lie close together: their spread, from where one reaches 1 per μm to where all do, is 0.06 eV.", "Up to 8 eV, the mean ε₂, smoothed, has peaks of 0.69 at 1.4 eV, 0.73 at 1.7 eV, 0.71 at 2.5 eV and 2.6 at 4.8 eV.", "Light of 589 nm lies above the direct gap, so the index there is the real part of a complex one, which we haven't tested and which can change fast with the wavelength. The mean index rises by 0.1369 from 656 to 486 nm, for an Abbe number of 7.3, which doesn't count, since the crystal absorbs at or near those wavelengths.", "Sunlight (AM1.5G) offers 40.1 mA/cm² above the band gap of 1.20 eV, of which a film 500 nm thick on a mirror, with no reflection at its front, absorbs 26.3. With only the radiative loss of a perfect absorber with that gap, a film's efficiency would be 21.6%.", "HSE06 can hold up moments and open a false gap in a compound of a 4d or 5d metal that is really a metal, as many ruthenates and molybdates are.", "The remaining notes are on the crystal's structure and ground state.", "The crystal's relaxation began in space group R3 with 34 atoms in the primitive cell, and didn't keep that symmetry."]}, "run_times": {"this_property": ["HSE06 single point with band energies (34 atoms, 3×3×3 k-mesh, bands at 8 k-points, spin-polarised): 2.9 min on 32 vCPUs (AMD EPYC).", "PBEsol+U single point, 2 runs (34 atoms, 8 k-points, spin-polarised): 29 to 35 s each on 4 vCPUs (AMD EPYC).", "PBEsol+U search for the lowest filling of the orbitals (34 atoms, 8 k-points, spin-polarised, light settings): 3.2 min on 4 vCPUs (AMD EPYC).", "HSE06 single point with band energies (34 atoms, 3×3×3 k-mesh, bands at 8 k-points, spin-polarised): 12 min on 32 vCPUs (AMD EPYC).", "r²SCAN+U single point with independent-particle optics, 2 runs (34 atoms, 108 k-points, spin-polarised): 6.4 min (1 k-point for the optics, 64 empty bands) and 41 min (120 empty bands) on 16 vCPUs (AMD EPYC).", "Together these used 21 vCPU-hours."]}}